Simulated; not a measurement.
{"formula": "TaNi9Ga2", "space_group": "P4/mmm", "property": "magnetic ground state among collinear orders", "method": {"name": "r²SCAN", "program": "dft", "known_error": "On metals of V to Ni other than oxides and halides in our tests, it told rightly whether a magnet has a net moment or is an antiferromagnet in 82 of 96, made strong magnets' net moments 14% too large on average, and gave moments to 13 of 22 that have no magnetic order. Its competing phases and elements may have used any of our builds. Put on one zero, their energies agreed within 0.13 meV per atom in nine of ten, but about one magnetic run in fifty ended in another state."}, "notes": ["The moments are spins alone, and a site's is that within a sphere whose radius is about 0.4 of its atom's shortest bond.", "A label such as Ni2 counts that element's sites, in the structure's order.", "The values with spin–orbit coupling rest on a further run, with no atom moved and the spins started along c. All the others leave it out.", "Moments that are too large can reverse the polarisation's sign, as they do in iron.", "In our tests r²SCAN made most magnetic metals' net moments too large, a few by over half. A weak moment can be several times too large, and even a large one may not be real."], "caution": "Some of these results are doubtful; see the notes after them.", "structure": {"cell": {"a": 3.586, "c": 10.597}, "sites": [["Ta", "1a", 0, 0, 0], ["Ni", "1c", 0.5, 0.5, 0], ["Ni", "2e", 0, 0.5, 0.5], ["Ni", "2h", 0.5, 0.5, 0.3363], ["Ni", "4i", 0, 0.5, 0.1707], ["Ga", "2g", 0, 0, 0.3383]], "relaxed_in": "r²SCAN", "starting_structure": "a calculated one, made by putting other elements into a structure from the Materials Project or the Crystallography Open Database and relaxing it with the learned potential PET-OMat"}, "values": {"magnetic_order": "ferromagnetic", "kind_of_order_is_decided_in_this_method": false, "net_moment_μB_per_formula_unit": 0.82, "magnetisation_T": 0.07, "site_moments_μB": {"Ni2": 0.23, "Ni3": 0.2, "Ni4": 0.05}, "spin_polarisation_at_fermi_level_percent": -74, "with_spin_orbit": {"sizes_of_spin_moments_μB": {"Ni": {"from": 0.0, "to": 0.22}}, "net_spin_moment_μB_per_formula_unit": 0.82}, "without_it_on_the_same_k_points": {"sizes_of_spin_moments_μB": {"Ni": {"from": 0.0, "to": 0.22}}, "net_spin_moment_μB_per_formula_unit": 0.82}, "list_of_orders": [{"order": "parallel spins", "energy_meV_per_magnetic_atom": 0}, {"order": "spins opposed in all of the Ni3–Ni3 pairs at 7.13 Å", "energy_meV_per_magnetic_atom": 0.6}, {"order": "no moments", "energy_meV_per_magnetic_atom": 6.4}]}, "ground_state": {"method": "r²SCAN", "program": "dft", "energy_above_hull_meV_per_atom": 0}, "notes_on_the_results": {"notes": ["By their coarse meshes of k-points, the list's energies can be several meV off.", "The polarisation is averaged over about 0.1 eV, and is negative since it favours the minority spin.", "The magnetic order is undecided, since the lowest states are too close to rank with confidence. One of them has opposed spins and no net moment, and the values are for another. DFT often gives a metal weak moments that the real one lacks, so this one's may not be real.", "This is the lowest state found from 13 collinear starts. The list's distances and energies, per magnetic atom, are from rougher runs with fewer k-points, on the structure relaxed from parallel spins. With the full k-points, and relaxed only where that promised a gain, the best other state lies within 0.1 meV per magnetic atom of it. The atoms that count as magnetic here are 4/9 of the Ni."]}}